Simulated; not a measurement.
{"material": "monolayer BiOI on NiTe₂", "family": "contacts to monolayer semiconductors", "design": {"channel": "BiOI", "contact": "NiTe2", "face": null}, "system": "monolayer BiOI on NiTe₂", "channel": "BiOI", "contact": "NiTe₂", "contact_structure": "1T", "contact_face": "(0001)", "method": "One unstrained sheet on a slab of the contact, relaxed in r²SCAN+rVV10 by our DFT code, with 0.1 eV of Gaussian smearing, from a structure that the learned potential PET-MAD had chosen and relaxed. The Fermi level and the electrostatic potential are from r²SCAN+rVV10 single points in our DFT code. The work of separation is from r²SCAN+rVV10 single points on the whole and its two parts, in our DFT code. The free sheet's HSE06 band edges, from our DFT code, with spin–orbit shifts from HSE06 runs with and without the coupling in our DFT code, are placed by the electrostatic potential at the sheet's innermost atoms. The values are the cells' weighted mean. The check against measurements used spin–orbit shifts from r²SCAN+rVV10 in VASP, and wasn't repeated with the shifts that are used here.", "check_against_measurements": {"summary": "Against published spectra of 18 monolayers on clean conductors (such as those of Bruix et al.), hole barriers were 0.20 eV off (root mean square, and 0.64 at worst), and the change from one channel to another 0.13 eV off, while three monolayer transistors' electron barriers (Xing et al. and Liu et al.) were 0.16 to 0.63 eV under the calculated ones. The change from one contact to another is much less sure: in those spectra it was 0.23 eV off, no better than predicting no change (0.20), and in devices, mostly of thicker flakes that were calculated as one sheet, it was 0.34 eV off against 0.42, a gain that rests on one laboratory's series, with only 5 of 14 large calculated changes measured at half their size or more. One more measured contact gave no result, as its relaxation didn't settle. A later comparison, with one spectrum each of MoSSe, WSSe, PtTe₂, phosphorene, arsenene and PbI₂ (such as that of Sakano et al.), was worse: their hole barriers were 0.38 eV off (0.73 for phosphorene), and a change of channel 0.41 eV, against 0.73 for predicting none. Beyond those, only the dichalcogenides of Mo and W, PtSe₂, InSe and GaSe were compared. The other properties, the metallic compounds and most of the other contacts weren't.", "properties": {"electron barrier": {"bar": "missed, with an error of 0.23 eV in a change of contact in spectra, against 0.20 for predicting no change, though it met the bar in devices and, over all the spectra, for a change of channel", "least_change_taken_as_resolved": "0.45 eV"}, "hole barrier": {"bar": "missed, with an error of 0.23 eV in a change of contact in spectra, against 0.20 for predicting no change, though it met the bar in devices and, over all the spectra, for a change of channel", "least_change_taken_as_resolved": "0.45 eV"}}, "failed": {"a barrier's change between two contacts, against spectra": "an error in a change of 0.23 eV, against a bar of 0.40 and 0.20 for predicting no change, though it beat that against devices"}}, "limits": "This is an ideal, clean and static contact to an undoped sheet, unlike a metal that is evaporated straight onto one. The free sheet's edges are moved rigidly, which leaves out the contact's screening of the gap and the mixing of their states. Barriers read from transistors can be far lower. Only pure Fe, Co and Ni have spin, and no charge density wave is looked for, though a contact's free top layer can relax into one. The sheet can shift one thin slab's work function by up to about 0.3 eV.", "caution": "Some of these results are doubtful; see the notes after them.", "definitions": "The electron barrier is the sheet's conduction edge less the Fermi level, and the hole barrier the Fermi level less its valence edge. The spacing is between the two facing planes of atoms. The work of separation parts the two without letting either relax.", "free_sheet": {"structure": "matlockite type", "lattice_A": [3.984, 3.984], "ionisation_energy_eV": 6.767, "electron_affinity_eV": 4.824}, "values": {"electron_barrier_eV": -0.228, "hole_barrier_eV": 2.172, "work_function_of_slab_underside_eV": 4.658, "vacuum_level_change_on_adding_sheet_eV": -0.031, "rigid_work_of_separation_J_per_m2": 0.235, "spacing_between_outer_planes_A": 3.667}, "cells": [{"contact_thickness": "2 layers", "contact_strains": [0.0348, -0.0043], "area_A2": 79.38, "weight": 0.256, "values": {"electron_barrier_eV": -0.237, "hole_barrier_eV": 2.18, "work_function_of_slab_underside_eV": 4.664, "vacuum_level_change_on_adding_sheet_eV": -0.047, "rigid_work_of_separation_J_per_m2": 0.237, "spacing_between_outer_planes_A": 3.638}, "largest_force_eV_per_A": 0.014, "structure_from_learned_potential": {"cell_A": [[3.984, 0.0, 0.0], [0.0, 19.922, 0.0], [0.0, 0.0, 31.644]], "symbols": ["Bi", "I", "Bi", "O", "O", "I", "Bi", "I", "Bi", "O", "O", "I", "Bi", "I", "Bi", "O", "O", "I", "Bi", "I", "Bi", "O", "O", "I", "Bi", "I", "Bi", "O", "O", "I", "Te", "Te", "Te", "Te", "Te", "Te", "Ni", "Ni", "Ni", "Ni", "Ni", "Ni", "Te", "Te", "Te", "Te", "Te", "Te", "Te", "Te", "Te", "Te", "Te", "Te", "Ni", "Ni", "Ni", "Ni", "Ni", "Ni", "Te", "Te", "Te", "Te", "Te", "Te"], "positions_A": [[2.745, 7.788, 22.775], [4.73, 9.771, 24.644], [4.736, 9.774, 20.328], [2.738, 9.773, 21.538], [4.734, 7.788, 21.541], [2.711, 7.791, 18.414], [2.745, 11.761, 22.778], [4.738, 13.755, 24.642], [4.732, 13.753, 20.339], [2.749, 13.752, 21.55], [4.735, 11.76, 21.544], [2.728, 11.769, 18.425], [2.744, 15.746, 22.781], [4.733, 17.742, 24.64], [4.734, 17.74, 20.34], [2.743, 17.741, 21.545], [4.742, 15.747, 21.546], [2.801, 15.732, 18.446], [2.745, 19.737, 22.779], [4.734, 21.727, 24.637], [4.734, 21.726, 20.338], [2.743, 21.728, 21.541], [4.73, 19.736, 21.541], [2.677, 19.736, 18.422], [2.744, 23.727, 22.776], [4.738, 25.711, 24.638], [4.732, 25.716, 20.335], [2.749, 25.717, 21.544], [4.742, 23.724, 21.542], [2.81, 23.747, 18.439], [1.988, 16.514, 14.892], [0.028, 13.188, 14.967], [2.002, 9.844, 14.984], [0.038, 6.487, 14.968], [1.98, 3.153, 14.876], [0.044, -0.127, 14.862], [3.988, 15.401, 13.631], [2.015, 12.079, 13.687], [3.999, 8.748, 13.701], [2.021, 5.429, 13.656], [3.985, 2.108, 13.573], [2.026, 18.725, 13.574], [1.999, 14.299, 12.388], [4.008, 10.988, 12.429], [2.01, 7.684, 12.423], [4.013, 4.377, 12.367], [1.997, 1.039, 12.31], [4.019, 17.625, 12.334], [1.992, 16.602, 9.566], [0.0, 13.282, 9.566], [1.992, 9.961, 9.566], [0.0, 6.641, 9.566], [1.992, 3.32, 9.566], [0.0, 0.0, 9.566], [3.984, 15.495, 8.303], [1.992, 12.175, 8.303], [3.984, 8.854, 8.303], [1.992, 5.534, 8.303], [3.984, 2.214, 8.303], [1.992, 18.816, 8.303], [1.992, 14.388, 7.0], [3.984, 11.068, 7.0], [1.992, 7.748, 7.0], [3.984, 4.427, 7.0], [1.992, 1.107, 7.0], [3.984, 17.709, 7.0]]}, "structure_after_dft": {"cell_A": [[3.984, 0.0, 0.0], [0.0, 19.922, 0.0], [0.0, 0.0, 31.644]], "symbols": ["Bi", "I", "Bi", "O", "O", "I", "Bi", "I", "Bi", "O", "O", "I", "Bi", "I", "Bi", "O", "O", "I", "Bi", "I", "Bi", "O", "O", "I", "Bi", "I", "Bi", "O", "O", "I", "Te", "Te", "Te", "Te", "Te", "Te", "Ni", "Ni", "Ni", "Ni", "Ni", "Ni", "Te", "Te", "Te", "Te", "Te", "Te", "Te", "Te", "Te", "Te", "Te", "Te", "Ni", "Ni", "Ni", "Ni", "Ni", "Ni", "Te", "Te", "Te", "Te", "Te", "Te"], "positions_A": [[2.744, 7.786, 22.775], [4.734, 9.773, 24.631], [4.742, 9.777, 20.332], [2.74, 9.775, 21.552], [4.735, 7.786, 21.553], [2.733, 7.791, 18.466], [2.745, 11.763, 22.779], [4.739, 13.759, 24.632], [4.731, 13.755, 20.34], [2.747, 13.756, 21.561], [4.735, 11.763, 21.558], [2.73, 11.767, 18.472], [2.743, 15.747, 22.78], [4.736, 17.747, 24.628], [4.738, 17.742, 20.342], [2.743, 17.744, 21.556], [4.74, 15.75, 21.559], [2.78, 15.733, 18.493], [2.746, 19.736, 22.779], [4.736, 21.73, 24.624], [4.738, 21.726, 20.338], [2.743, 21.728, 21.551], [4.732, 19.736, 21.554], [2.703, 19.732, 18.472], [2.743, 23.725, 22.772], [4.739, 25.712, 24.625], [4.731, 25.718, 20.334], [2.747, 25.717, 21.552], [4.74, 23.722, 21.55], [2.78, 23.737, 18.483], [1.988, 16.508, 14.806], [0.035, 13.187, 14.896], [1.996, 9.835, 14.91], [0.036, 6.474, 14.872], [1.984, 3.151, 14.781], [0.039, -0.133, 14.773], [3.991, 15.39, 13.546], [2.02, 12.072, 13.616], [3.996, 8.743, 13.618], [2.019, 5.421, 13.554], [3.988, 2.098, 13.483], [2.021, 18.71, 13.484], [2.003, 14.277, 12.307], [4.011, 10.977, 12.362], [2.007, 7.673, 12.337], [4.009, 4.356, 12.269], [2.001, 1.016, 12.215], [4.011, 17.602, 12.243], [1.992, 16.602, 9.63], [0.0, 13.282, 9.63], [1.992, 9.961, 9.63], [0.0, 6.641, 9.63], [1.992, 3.32, 9.63], [0.0, 0.0, 9.63], [3.984, 15.495, 8.367], [1.992, 12.175, 8.367], [3.984, 8.854, 8.367], [1.992, 5.534, 8.367], [3.984, 2.214, 8.367], [1.992, 18.816, 8.367], [1.992, 14.388, 7.072], [3.984, 11.068, 7.072], [1.992, 7.748, 7.072], [3.984, 4.427, 7.072], [1.992, 1.107, 7.072], [3.984, 17.709, 7.072]]}}, {"contact_thickness": "2 layers", "contact_strains": [0.0139, -0.0244], "area_A2": 190.51, "weight": 0.744, "values": {"electron_barrier_eV": -0.226, "hole_barrier_eV": 2.169, "work_function_of_slab_underside_eV": 4.656, "vacuum_level_change_on_adding_sheet_eV": -0.026, "rigid_work_of_separation_J_per_m2": 0.235, "spacing_between_outer_planes_A": 3.678}, "largest_force_eV_per_A": 0.018, "structure_from_learned_potential": {"cell_A": [[7.969, 7.969, 0.0], [-15.938, 7.969, 0.0], [0.0, 0.0, 31.91]], "symbols": ["Bi", "I", "Bi", "O", "O", "I", "Bi", "I", "Bi", "O", "O", "I", "Bi", "I", "Bi", "O", "O", "I", "Bi", "I", "Bi", "O", "O", "I", "Bi", "I", "Bi", "O", "O", "I", "Bi", "I", "Bi", "O", "O", "I", "Bi", "I", "Bi", "O", "O", "I", "Bi", "I", "Bi", "O", "O", "I", "Bi", "I", "Bi", "O", "O", "I", "Bi", "I", "Bi", "O", "O", "I", "Bi", "I", "Bi", "O", "O", "I", "Bi", "I", "Bi", "O", "O", "I", "Te", "Te", "Te", "Te", "Te", "Te", "Te", "Te", "Te", "Te", "Te", "Te", "Te", "Te", "Te", "Ni", "Ni", "Ni", "Ni", "Ni", "Ni", "Ni", "Ni", "Ni", "Ni", "Ni", "Ni", "Ni", "Ni", "Ni", "Te", "Te", "Te", "Te", "Te", "Te", "Te", "Te", "Te", "Te", "Te", "Te", "Te", "Te", "Te", "Te", "Te", "Te", "Te", "Te", "Te", "Te", "Te", "Te", "Te", "Te", "Te", "Te", "Te", "Te", "Ni", "Ni", "Ni", "Ni", "Ni", "Ni", "Ni", "Ni", "Ni", "Ni", "Ni", "Ni", "Ni", "Ni", "Ni", "Te", "Te", "Te", "Te", "Te", "Te", "Te", "Te", "Te", "Te", "Te", "Te", "Te", "Te", "Te"], "positions_A": [[-18.745, 18.611, 23.042], [-16.759, 20.605, 24.903], [-16.749, 20.598, 20.602], [-18.743, 20.6, 21.802], [-16.75, 18.609, 21.817], [-18.718, 18.578, 18.728], [-14.756, 14.622, 23.039], [-12.762, 16.607, 24.9], [-12.771, 16.62, 20.599], [-14.758, 16.616, 21.816], [-12.767, 14.622, 21.796], [-14.798, 14.652, 18.717], [-14.758, 18.609, 23.049], [-12.768, 20.598, 24.91], [-12.77, 20.6, 20.605], [-14.76, 20.602, 21.818], [-12.765, 18.606, 21.814], [-14.738, 18.636, 18.719], [-14.76, 22.595, 23.044], [-12.775, 24.589, 24.903], [-12.77, 24.578, 20.601], [-14.764, 24.583, 21.801], [-12.77, 22.594, 21.816], [-14.739, 22.585, 18.683], [-10.774, 14.622, 23.024], [-8.777, 16.606, 24.888], [-8.79, 16.619, 20.582], [-10.772, 16.614, 21.798], [-8.782, 14.619, 21.783], [-10.784, 14.659, 18.673], [-10.774, 18.608, 23.042], [-8.778, 20.591, 24.901], [-8.792, 20.599, 20.599], [-10.773, 20.597, 21.816], [-8.783, 18.602, 21.798], [-10.781, 18.624, 18.69], [-10.775, 22.593, 23.05], [-8.784, 24.583, 24.906], [-8.786, 24.582, 20.613], [-10.776, 24.581, 21.818], [-8.785, 22.59, 21.815], [-10.796, 22.576, 18.716], [-6.792, 10.641, 23.027], [-4.806, 12.635, 24.889], [-4.8, 12.627, 20.587], [-6.79, 12.628, 21.784], [-4.8, 10.639, 21.802], [-6.782, 10.607, 18.67], [-6.791, 14.625, 23.019], [-4.8, 16.614, 24.882], [-4.802, 16.614, 20.576], [-6.786, 16.612, 21.784], [-4.796, 14.621, 21.784], [-6.763, 14.598, 18.666], [-6.788, 18.608, 23.025], [-4.795, 20.593, 24.887], [-4.803, 20.6, 20.582], [-6.789, 20.597, 21.798], [-4.799, 18.608, 21.78], [-6.816, 18.609, 18.673], [-2.807, 14.626, 23.027], [-0.824, 16.622, 24.891], [-0.812, 16.61, 20.583], [-2.808, 16.616, 21.785], [-0.812, 14.627, 21.799], [-2.763, 14.612, 18.675], [-2.804, 18.608, 23.018], [-0.817, 20.599, 24.882], [-0.816, 20.598, 20.576], [-2.808, 20.6, 21.781], [-0.816, 18.611, 21.783], [-2.824, 18.628, 18.654], [0.099, -0.081, 15.156], [2.789, 2.558, 15.137], [-0.94, 3.639, 15.172], [-4.677, 4.684, 15.202], [-8.411, 5.727, 15.166], [-12.132, 6.811, 15.13], [5.436, 5.189, 15.13], [1.744, 6.252, 15.088], [-1.977, 7.363, 15.123], [-5.713, 8.422, 15.177], [-9.432, 9.45, 15.166], [4.348, 8.918, 15.16], [0.63, 9.961, 15.104], [-3.077, 11.07, 15.085], [-6.792, 12.146, 15.134], [0.627, 2.06, 13.826], [3.302, 4.684, 13.77], [-0.426, 5.765, 13.797], [-4.153, 6.828, 13.851], [-7.863, 7.88, 13.847], [-11.579, 8.955, 13.816], [5.929, 7.353, 13.82], [2.225, 8.411, 13.779], [-1.504, 9.488, 13.757], [-5.233, 10.551, 13.801], [-8.932, 11.592, 13.808], [-3.098, 3.112, 13.857], [-6.814, 4.169, 13.839], [-10.539, 5.251, 13.792], [-6.3, 14.282, 13.798], [-1.524, 1.542, 12.54], [1.139, 4.187, 12.492], [-2.589, 5.25, 12.536], [-6.29, 6.312, 12.543], [-10.0, 7.392, 12.511], [-13.735, 8.458, 12.513], [3.805, 6.844, 12.484], [0.075, 7.908, 12.476], [-3.666, 8.963, 12.501], [-7.366, 10.015, 12.51], [-11.064, 11.082, 12.487], [-5.228, 2.611, 12.524], [-0.98, 11.651, 12.494], [-4.721, 12.704, 12.498], [-8.437, 13.751, 12.506], [0.0, 0.0, 9.649], [2.656, 2.656, 9.649], [-1.062, 3.719, 9.649], [-4.781, 4.781, 9.649], [-8.5, 5.844, 9.649], [-12.219, 6.906, 9.649], [5.313, 5.313, 9.649], [1.594, 6.375, 9.649], [-2.125, 7.438, 9.649], [-5.844, 8.5, 9.649], [-9.563, 9.563, 9.649], [4.25, 9.031, 9.649], [0.531, 10.094, 9.649], [-3.188, 11.156, 9.649], [-6.906, 12.219, 9.649], [0.531, 2.125, 8.346], [3.188, 4.781, 8.346], [-0.531, 5.844, 8.346], [-4.25, 6.906, 8.346], [-7.969, 7.969, 8.346], [-11.688, 9.031, 8.346], [5.844, 7.438, 8.346], [2.125, 8.5, 8.346], [-1.594, 9.563, 8.346], [-5.313, 10.625, 8.346], [-9.031, 11.688, 8.346], [-3.188, 3.188, 8.346], [-6.906, 4.25, 8.346], [-10.625, 5.313, 8.346], [-6.375, 14.344, 8.346], [-1.594, 1.594, 7.0], [1.062, 4.25, 7.0], [-2.656, 5.313, 7.0], [-6.375, 6.375, 7.0], [-10.094, 7.438, 7.0], [-13.813, 8.5, 7.0], [3.719, 6.906, 7.0], [0.0, 7.969, 7.0], [-3.719, 9.031, 7.0], [-7.438, 10.094, 7.0], [-11.156, 11.156, 7.0], [-5.313, 2.656, 7.0], [-1.062, 11.688, 7.0], [-4.781, 12.75, 7.0], [-8.5, 13.813, 7.0]]}, "structure_after_dft": {"cell_A": [[7.969, 7.969, 0.0], [-15.938, 7.969, 0.0], [0.0, 0.0, 31.91]], "symbols": ["Bi", "I", "Bi", "O", "O", "I", "Bi", "I", "Bi", "O", "O", "I", "Bi", "I", "Bi", "O", "O", "I", "Bi", "I", "Bi", "O", "O", "I", "Bi", "I", "Bi", "O", "O", "I", "Bi", "I", "Bi", "O", "O", "I", "Bi", "I", "Bi", "O", "O", "I", "Bi", "I", "Bi", "O", "O", "I", "Bi", "I", "Bi", "O", "O", "I", "Bi", "I", "Bi", "O", "O", "I", "Bi", "I", "Bi", "O", "O", "I", "Bi", "I", "Bi", "O", "O", "I", "Te", "Te", "Te", "Te", "Te", "Te", "Te", "Te", "Te", "Te", "Te", "Te", "Te", "Te", "Te", "Ni", "Ni", "Ni", "Ni", "Ni", "Ni", "Ni", "Ni", "Ni", "Ni", "Ni", "Ni", "Ni", "Ni", "Ni", "Te", "Te", "Te", "Te", "Te", "Te", "Te", "Te", "Te", "Te", "Te", "Te", "Te", "Te", "Te", "Te", "Te", "Te", "Te", "Te", "Te", "Te", "Te", "Te", "Te", "Te", "Te", "Te", "Te", "Te", "Ni", "Ni", "Ni", "Ni", "Ni", "Ni", "Ni", "Ni", "Ni", "Ni", "Ni", "Ni", "Ni", "Ni", "Ni", "Te", "Te", "Te", "Te", "Te", "Te", "Te", "Te", "Te", "Te", "Te", "Te", "Te", "Te", "Te"], "positions_A": [[-18.748, 18.607, 23.054], [-16.759, 20.602, 24.904], [-16.746, 20.598, 20.618], [-18.745, 20.597, 21.828], [-16.75, 18.604, 21.842], [-18.728, 18.582, 18.785], [-14.756, 14.615, 23.042], [-12.759, 16.602, 24.895], [-12.768, 16.62, 20.606], [-14.758, 16.614, 21.834], [-12.767, 14.618, 21.812], [-14.79, 14.643, 18.764], [-14.761, 18.602, 23.059], [-12.765, 20.593, 24.909], [-12.77, 20.599, 20.617], [-14.761, 20.6, 21.842], [-12.766, 18.602, 21.834], [-14.751, 18.627, 18.774], [-14.762, 22.589, 23.059], [-12.774, 24.588, 24.905], [-12.769, 24.574, 20.616], [-14.765, 24.579, 21.827], [-12.771, 22.59, 21.842], [-14.754, 22.586, 18.75], [-10.774, 14.616, 23.027], [-8.777, 16.605, 24.881], [-8.789, 16.618, 20.586], [-10.773, 16.614, 21.813], [-8.783, 14.618, 21.799], [-10.782, 14.643, 18.726], [-10.775, 18.603, 23.048], [-8.773, 20.587, 24.895], [-8.793, 20.596, 20.605], [-10.774, 20.595, 21.834], [-8.786, 18.6, 21.813], [-10.785, 18.618, 18.736], [-10.775, 22.589, 23.06], [-8.78, 24.578, 24.905], [-8.786, 24.581, 20.625], [-10.777, 24.577, 21.842], [-8.787, 22.586, 21.834], [-10.8, 22.58, 18.768], [-6.794, 10.638, 23.039], [-4.808, 12.636, 24.889], [-4.798, 12.626, 20.601], [-6.792, 12.626, 21.806], [-4.801, 10.636, 21.828], [-6.782, 10.61, 18.739], [-6.795, 14.623, 23.025], [-4.802, 16.615, 24.878], [-4.799, 16.61, 20.584], [-6.789, 16.611, 21.799], [-4.798, 14.62, 21.806], [-6.768, 14.596, 18.722], [-6.789, 18.603, 23.028], [-4.794, 20.591, 24.879], [-4.8, 20.596, 20.588], [-6.79, 20.594, 21.812], [-4.8, 18.605, 21.798], [-6.81, 18.605, 18.724], [-2.811, 14.623, 23.038], [-0.826, 16.623, 24.891], [-0.807, 16.605, 20.596], [-2.81, 16.612, 21.806], [-0.813, 14.624, 21.827], [-2.777, 14.606, 18.743], [-2.805, 18.602, 23.023], [-0.818, 20.6, 24.878], [-0.812, 20.595, 20.584], [-2.808, 20.597, 21.798], [-0.816, 18.608, 21.806], [-2.815, 18.612, 18.716], [0.137, -0.128, 15.08], [2.826, 2.511, 15.063], [-0.9, 3.593, 15.094], [-4.631, 4.636, 15.12], [-8.364, 5.683, 15.087], [-12.087, 6.766, 15.056], [5.474, 5.148, 15.06], [1.774, 6.211, 15.024], [-1.944, 7.314, 15.048], [-5.673, 8.369, 15.095], [-9.393, 9.401, 15.085], [4.386, 8.875, 15.087], [0.668, 9.923, 15.036], [-3.037, 11.021, 15.019], [-6.752, 12.095, 15.062], [0.666, 2.009, 13.748], [3.337, 4.643, 13.705], [-0.39, 5.718, 13.722], [-4.113, 6.779, 13.762], [-7.825, 7.834, 13.757], [-11.543, 8.906, 13.735], [5.97, 7.309, 13.745], [2.262, 8.368, 13.712], [-1.463, 9.441, 13.691], [-5.188, 10.502, 13.725], [-8.893, 11.55, 13.734], [-3.055, 3.063, 13.774], [-6.771, 4.123, 13.755], [-10.496, 5.199, 13.719], [-6.255, 14.232, 13.728], [-1.483, 1.491, 12.475], [1.178, 4.136, 12.433], [-2.548, 5.197, 12.468], [-6.252, 6.263, 12.472], [-9.966, 7.337, 12.445], [-13.698, 8.403, 12.45], [3.842, 6.797, 12.428], [0.116, 7.858, 12.417], [-3.619, 8.914, 12.437], [-7.325, 9.973, 12.447], [-11.029, 11.038, 12.429], [-5.188, 2.558, 12.461], [-0.94, 11.595, 12.432], [-4.677, 12.65, 12.439], [-8.394, 13.704, 12.447], [0.0, 0.0, 9.674], [2.656, 2.656, 9.674], [-1.062, 3.719, 9.674], [-4.781, 4.781, 9.674], [-8.5, 5.844, 9.674], [-12.219, 6.906, 9.674], [5.313, 5.313, 9.674], [1.594, 6.375, 9.674], [-2.125, 7.438, 9.674], [-5.844, 8.5, 9.674], [-9.563, 9.563, 9.674], [4.25, 9.031, 9.674], [0.531, 10.094, 9.674], [-3.188, 11.156, 9.674], [-6.906, 12.219, 9.674], [0.531, 2.125, 8.382], [3.188, 4.781, 8.382], [-0.531, 5.844, 8.382], [-4.25, 6.906, 8.382], [-7.969, 7.969, 8.382], [-11.688, 9.031, 8.382], [5.844, 7.438, 8.382], [2.125, 8.5, 8.382], [-1.594, 9.563, 8.382], [-5.313, 10.625, 8.382], [-9.031, 11.688, 8.382], [-3.188, 3.188, 8.382], [-6.906, 4.25, 8.382], [-10.625, 5.313, 8.382], [-6.375, 14.344, 8.382], [-1.594, 1.594, 7.046], [1.062, 4.25, 7.046], [-2.656, 5.313, 7.046], [-6.375, 6.375, 7.046], [-10.094, 7.438, 7.046], [-13.813, 8.5, 7.046], [3.719, 6.906, 7.046], [0.0, 7.969, 7.046], [-3.719, 9.031, 7.046], [-7.438, 10.094, 7.046], [-11.156, 11.156, 7.046], [-5.313, 2.656, 7.046], [-1.062, 11.688, 7.046], [-4.781, 12.75, 7.046], [-8.5, 13.813, 7.046]]}}], "notes_on_the_results": {"notes": ["in the first cell, the contact's top layer has distorted, by up to 0.07 Å, as in a charge density wave that fits this cell or by the sheet's pull, while the slab's bottom was held flat, so the barriers and the step in the vacuum level include any change that this makes in the contact", "in the slab's own method the sheet's conduction edge lies at −0.07 eV from the Fermi level, so with 0.1 eV of smearing electrons enter that band and hold the Fermi level there; the electron barrier uses HSE06's edge with its spin–orbit shift, which lies at −0.16 eV from that one", "a negative electron barrier means that there is none, and its size is overstated, by up to 0.16 eV, since in the slab's own method, which has no spin–orbit coupling, that band begins to fill so much later"]}, "run_times": ["starting structure from the learned potential PET-MAD, 2 runs (66 to 162 atoms): 34 to 39 s each on 16 vCPUs (AMD EPYC).", "r²SCAN+rVV10 relaxation in our DFT code (66 atoms): 668 s on 16 vCPUs (AMD EPYC).", "r²SCAN+rVV10 single point in our DFT code (66 atoms): 170 s on 16 vCPUs (AMD EPYC).", "r²SCAN+rVV10 single points on the whole and its two parts in our DFT code (66 atoms): 313 s on 16 vCPUs (AMD EPYC).", "r²SCAN+rVV10 relaxation in our DFT code (162 atoms): 2,176 s on 60 vCPUs (AMD EPYC).", "r²SCAN+rVV10 single point in our DFT code (162 atoms): 541 s on 60 vCPUs (Intel Xeon).", "r²SCAN+rVV10 single points on the whole and its two parts in our DFT code (162 atoms): 603 s on 60 vCPUs (AMD EPYC).", "HSE06 run on the free sheet of BiOI for its spin–orbit shifts, without the coupling, started from r²SCAN, in our DFT code (6 atoms): 30 s on 16 vCPUs (Intel Xeon).", "HSE06 run on the free sheet of BiOI for its spin–orbit shifts, with the coupling, started from r²SCAN, in our DFT code (6 atoms): 369 s on 16 vCPUs (Intel Xeon)."]}